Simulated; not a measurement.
{"formula": "Y3Ir2Ga7", "space_group": "Cmmm", "property": "relaxed structure and formation energy", "method": {"name": "r²SCAN", "program": "our DFT code", "known_error": "On alloys and other crystals with few anions or none in our tests, it missed measured formation enthalpies by 0.05 eV per atom and volumes by 1.5% on average. Its competing phases and elements may have used any of our builds. Put on one zero, their energies agreed within 0.13 meV per atom in nine of ten, but about one magnetic run in fifty ended in another state."}, "notes": ["A learned potential took the relaxation's first steps, and DFT finished it. No distortion of lower symmetry was looked for, except any that an order of spins or orbitals brings, so the crystal may be unstable against one.", "The values with spin–orbit coupling rest on a further run, with no atom moved. All the others leave it out.", "The hull is built from a list of measured and predicted phases of these elements, in the same method. Most of those were relaxed by a learned potential and then loosely by DFT, which in a few left the potential's cell as it was.", "In our tests the cohesive energies of 22 transition metals missed by 0.4 eV per atom on average, and a compound carries its elements' errors in proportion.", "The states at the Fermi level are averaged over about 0.1 eV.", "A label such as Y1 counts that element's sites, in the structure's order.", "The formation energy is relative to hcp Y (ferromagnetic in r²SCAN, unlike the real metal; the moments lower that metal by about 40 meV per Y atom), fcc Ir and α-Ga.", "Our list of phases has no other structure of this formula, so none was compared."], "values": {"formation_energy_eV_per_atom": -0.757, "energy_above_hull_meV_per_atom": 47, "cohesive_energy_eV_per_atom": 4.63, "band_gap_eV": 0.0, "states_at_fermi_level_per_eV_per_atom": 0.43, "unenhanced_sommerfeld_coefficient_mJ_per_K2_per_mol_of_atoms": 1.02, "density_g_per_cm3": 8.16, "volume_Å3_per_atom": 19.32, "magnetic_order": "none", "formation_energy_with_spin_orbit_eV_per_atom": -0.754, "band_gap_with_spin_orbit_eV": 0.0, "states_at_fermi_level_with_spin_orbit_per_eV_per_atom": 0.43, "dimensions_of_bonding": 3, "is_polar": false, "nearest_neighbours_Å": {"Ir–Ga": 2.45, "Y–Ga": 2.97}, "neighbours": {"Y1": "12 Ga (4 at 2.97, 4 at 3.01 and 4 at 3.02 Å)", "Y2": "10 Ga at 3.17 to 3.34 Å and 4 Ir at 3.25 Å", "Ir": "5 Ga (3 at 2.45 and 2 at 2.46 Å) and 4 Y at 3.25 Å", "Ga1": "4 Y at 2.97 Å and 8 Ga at 3.02 Å [cuboctahedron]", "Ga2": "1 Ir at 2.45 Å, 2 Ga at 2.51 Å and 6 Y (4 at 3.17 and 2 at 3.28 Å)", "Ga3 and Ga4": "2 Ir at 2.45 to 2.46 Å (117 to 118° apart), 6 Ga at 2.97 to 3.02 Å and 4 Y at 3.01 to 3.34 Å [distorted cuboctahedron]"}, "lowest_mixture_of_other_formulas": [{"formula": "Y2Ir3Ga5", "space_group": "Ibam", "share_of_atoms": 0.486, "formation_energy_eV_per_atom": -0.843, "structure_is_from": "Alexandria"}, {"formula": "YGa2", "space_group": "P6/mmm", "share_of_atoms": 0.417, "formation_energy_eV_per_atom": -0.773, "structure_is_from": "the Materials Project"}, {"formula": "Y2Ir3Ga9", "space_group": "Cmcm", "share_of_atoms": 0.097, "formation_energy_eV_per_atom": -0.739, "structure_is_from": "the Materials Project"}], "energy_above_that_mixture_meV_per_atom": 47}, "structure": {"cell": {"a": 4.184, "b": 26.348, "c": 4.206}, "sites": [["Y", "2a", 0, 0, 0], ["Y", "4j", 0, 0.3192, 0.5], ["Ir", "4i", 0, 0.1308, 0], ["Ga", "2c", 0.5, 0, 0.5], ["Ga", "4i", 0, 0.2237, 0], ["Ga", "4i", 0, 0.4178, 0], ["Ga", "4j", 0, 0.0824, 0.5]], "relaxed_in": "r²SCAN", "before_relaxation": {"source": "a calculated one from the Alexandria database", "space_group": "Cmmm", "cell": {"a": 4.204, "b": 26.706, "c": 4.211}, "sites": [["Y", "2a", 0, 0, 0], ["Y", "4j", 0, 0.3195, 0.5], ["Ir", "4i", 0, 0.1314, 0], ["Ga", "2c", 0.5, 0, 0.5], ["Ga", "4i", 0, 0.2237, 0], ["Ga", "4i", 0, 0.4185, 0], ["Ga", "4j", 0, 0.0819, 0.5]]}}, "repeats": [{"of": "relaxation and ground state", "report": ["VASP relaxed Y₃Ir₂Ga₇ again in r²SCAN, from our DFT code's structure but with its own starting spins, with VASP's own PAW files and energies of the elements. Our DFT code's values are in brackets.", "It has space group Cmmm, with a = 4.176 Å (4.184 Å), b = 26.354 Å (26.348 Å), c = 4.211 Å (4.206 Å), and no atom shifted by more than 0.008 Å within the cell.", "Formation energy: −0.758 eV per atom (−0.757).", "Volume: 19.31 Å³ per atom (19.32).", "Gap: 0.00 eV (0.00)."], "run_times": {"this_calculation": ["The learned potential PET-OMat, finite-difference Hessian to precondition DFT's relaxation, 2 runs (12 atoms): 8 s each on 4 vCPUs (Intel Xeon)."]}}], "notes_on_the_results": {"notes": ["No lower state came from starting with parallel or opposed spins."]}, "run_times": {"relaxation_and_ground_state": ["The learned potential PET-MAD, first guess at the structure, which DFT may not use (12 atoms): 11 s on 4 vCPUs (Intel Xeon).", "Our DFT code, r²SCAN single point, 5 runs (12 atoms): from 13 s (42 k-points, spin-polarised) to 21 s (270 k-points, light settings) on 4 vCPUs (AMD EPYC), summing to 87 s.", "Our DFT code, r²SCAN single point, 10 runs: from 11 s (12 atoms, 243 k-points, spin-polarised, light settings) to 35 s (24 atoms, 144 k-points, spin-polarised, light settings) on 16 vCPUs (AMD EPYC), summing to 3.2 min.", "Our DFT code, r²SCAN relaxation (12 atoms, 168 k-points, 5 steps): 16 s on 16 vCPUs (AMD EPYC).", "Our DFT code, r²SCAN single point with band energies (12 atoms, 200 k-points, bands at 179 k-points): 13 s on 16 vCPUs (AMD EPYC).", "Our DFT code, r²SCAN single point with density of states (12 atoms, 100 k-points, 800-point k-mesh for the density of states): 11 s on 16 vCPUs (AMD EPYC).", "Our DFT code, r²SCAN+SOC single point with density of states (12 atoms, 100 k-points, 800-point k-mesh for the density of states): 23 s on 16 vCPUs (AMD EPYC).", "Together these used 75 vCPU-minutes."]}}